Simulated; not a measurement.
{"formula": "Ba2MoF8", "space_group": "C2/m", "property": "band gap", "method": {"name": "HSE06, without phonons or spin–orbit coupling", "program": "dft", "known_error": "In our one test on a magnet of a 4d or 5d metal HSE06's gap was about 2 eV wider than the measured one, and in 44 magnetic insulators of 3d metals it missed by 0.7 eV on average."}, "notes": ["Those differ slightly, which adds to the error of any difference between the runs, and can by itself fail a check.", "The least direct gap is taken within one spin.", "An atomic sphere holds only a third to three quarters of a 4d or 5d ion's spin.", "Coordinates of k are in the reciprocal axes of the conventional cell.", "The remaining notes are on the crystal's structure and ground state.", "The gap in r²SCAN+U may be too narrow, but a U on Mo or W can also open a gap in a crystal that is really a metal.", "r²SCAN+U can choose the wrong magnetic order, or give one to a crystal that really has none."], "caution": "The crystal's structure or ground state is in some doubt; see the notes after the results.", "structure": {"cell": {"a": 10.755, "b": 7.99, "c": 4.962, "beta": 109.28}, "sites": [["Ba", "4i", 0.3367, 0, 0.6404], ["Mo", "2a", 0, 0, 0], ["F", "4i", 0.1107, 0, 0.7652], ["F", "4i", 0.4107, 0, 0.1924], ["F", "8j", 0.1224, 0.168, 0.2492]], "relaxed_in": "r²SCAN+U (U = 2.7 eV on Mo)", "starting_structure": "a calculated one from the Alexandria database"}, "values": {"band_gap_eV": 2.23, "gap_type": "indirect", "valence_top_at": "zone-boundary point k = (1, 0, 0)", "conduction_bottom_at": "zone-boundary point k = (0, 0, 0.5)", "least_direct_gap_eV": 2.31, "least_direct_gap_at": "zone-boundary point k = (1, 0, 0)", "sizes_of_the_largest_moments_within_atomic_spheres_μB": {"Mo": 1.08}}, "ground_state": {"method": "r²SCAN+U", "program": "dft", "energy_above_hull_meV_per_atom": 34, "band_gap_eV": 1.86, "magnetic_order": "ferromagnetic", "kind_of_order_is_decided_in_this_method": false}, "notes_on_the_results": {"notes": ["Both edges belong to the majority spin.", "The remaining notes are on the crystal's structure and ground state.", "The magnetic order is undecided, since the lowest states are too close to rank with confidence.", "The gap depends on the order: in r²SCAN+U and on the same k-points, another state, with opposed spins and no net moment, has a gap that is 0.09 eV wider."]}, "run_times": {"this_property": ["HSE06 single point with band energies (11 atoms, 36 k-points, bands at 5 k-points, spin-polarised): 36 s on 16 vCPUs (AMD EPYC).", "PBEsol+U single point, 2 runs (11 atoms, 12 k-points, spin-polarised): 6 to 7 s each on 4 vCPUs (AMD EPYC).", "PBEsol+U search for the lowest filling of the orbitals (11 atoms, 12 k-points, spin-polarised, light settings): 29 s on 4 vCPUs (AMD EPYC).", "HSE06 single point with band energies (11 atoms, 36 k-points, bands at 5 k-points, spin-polarised): 2.3 min on 16 vCPUs (AMD EPYC).", "Together these used 49 vCPU-minutes."]}}